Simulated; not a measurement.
{"formula": "Sn2TeSe6", "space_group": "C2/m", "property": "point defect", "of": {"defect": "Sn on Te's site"}, "method": {"name": "HSE06 supercell at one k-point, with the atoms held where r²SCAN+rVV10 left them after a search in PBEsol, and corrected for its size", "program": "VASP 6.6.1, with our DFT code for the band gap and the permittivities, and pydefect 0.10.1 for the correction"}, "notes": ["Charges from 0 to −2 were calculated, in a supercell of 54 atoms whose images lie 11.6 Å apart. There, at one mean-value k-point, away from Γ, VASP relaxed eight defect structures with PBEsol, and then, with r²SCAN+rVV10, the best at each charge that the defect held. A relaxation stops, often at its first step in the second functional, once it is predicted to gain under 4 meV more in the first or 8 meV in the second, and that gain is counted. One that runs out of steps may have up to 50 meV left. The size correction (after Kumagai and Oba) uses a static permittivity of 9 to 66 by axis.", "VASP then ran HSE06 on one of the defect's structures and on the perfect cell, with the atoms held. Those are the states that were stable in r²SCAN or might become so, and the hybrid hasn't tested any other charge. The valence-band top is the perfect cell's highest level, moved by r²SCAN's step from its k-point to the true top, and the gap of 0.6 eV is HSE06's by our DFT code. These values leave out spin–orbit coupling, which hardly changes the ground state's gap.", "Only the nearest neighbours are listed, so longer bonds may be left out."], "caution": "The crystal's structure or ground state is in some doubt; see the notes after the results.", "values": {"host_band_gap_eV": 0.59, "stable_charges": [0], "further_charges_may_be_stable": true, "transition_levels": []}, "structure": {"cell": {"a": 16.674, "b": 3.864, "c": 7.734, "beta": 103.06}, "sites": [["Sn", "4i", 0.3327, 0, 0.6649], ["Te", "2a", 0, 0, 0], ["Se", "4i", 0.1725, 0, 0.0898], ["Se", "4i", 0.166, 0, 0.5824], ["Se", "4i", 0.5002, 0, 0.7376]], "relaxed_in": "r²SCAN+rVV10", "starting_structure": "a calculated one from the Alexandria database"}, "ground_state": {"method": "r²SCAN+rVV10", "program": "our DFT code", "energy_above_hull_meV_per_atom": 8, "magnetic_order": "none"}, "notes_on_the_results": {"notes": ["The defect is neutral at every Fermi level, with no level found in the gap. No positive state was found to be stable in the gap. No negative state was found to be stable in the gap.", "Counting from the valence-band top, the study from r²SCAN+rVV10's energies, in the same gap, has no level in the gap.", "At a charge of 0, it has 6 Se at 2.72 Å, where Te had 6 Se at 2.80 Å.", "No run was made at a positive charge, since the search stops where PBEsol shows no level of the defect's own for more holes, so such a state isn't ruled out.", "The remaining notes are on the crystal's structure and ground state.", "In r²SCAN+rVV10, a gap as narrow as this crystal's is often half the real one, or less."], "on_the_method": {"known_error": "This sort of defect wasn't checked systematically, but donors' levels deeper than 0.1 eV were 0.3 eV from measured ones on average, and anion vacancies' 0.5 eV."}}, "run_times": {"this_property": ["Our DFT code, r²SCAN single point, 2 runs (9 atoms): 8 s (36 k-points) and 15 s (160 k-points) on 4 vCPUs (AMD EPYC).", "Our DFT code, r²SCAN single point with band energies (9 atoms, 96 k-points, bands at 170 k-points): 19 s on 16 vCPUs (AMD EPYC).", "Our DFT code, r²SCAN single point with band energies (9 atoms, 96 k-points, bands at 53 k-points): 19 s on 4 vCPUs (AMD EPYC).", "Our DFT code, HSE06 single point with band energies (9 atoms, 80 k-points, bands at 6 k-points): 4.0 min on 16 vCPUs (Intel Xeon).", "Our DFT code, r²SCAN single point with band energies (9 atoms, 96 k-points, bands at 4 k-points): 20 s on 4 vCPUs (Intel Xeon).", "Our DFT code, r²SCAN DFPT Γ-point phonons, permittivity and Born charges with their ground state (9 atoms, 96 k-points, 288-point k-mesh for the density and further k-points of its own for the field's response): 4.3 min on 16 vCPUs (Intel Xeon).", "pydefect, finite-size charge corrections, 5 runs: 2 to 3 s each on 4 vCPUs (AMD EPYC), summing to 11 s.", "Its runs, timed or not, include those on the perfect crystal, and the semilocal search for the defect's structures."]}}